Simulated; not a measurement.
{"material": "Au on CdSe(000-1)", "family": "semiconductors under one contact", "design": {"semiconductor": "CdSe", "face": "(000-1)", "contact": "Au"}, "name": "Au on CdSe(000-1)", "semiconductor": "CdSe", "semiconductor_face": "(000-1)", "contact": "Au", "contact_structure": "fcc", "contact_space_group": "Fm-3m", "spin": "none, so any magnetic order is left out", "terminating_element": null, "segregated_element": null, "method": "Periodic cells of alternating semiconductor and contact, each with two interfaces and its own orientation of the contact, which takes the strain. The learned potential PET-MAD chose each cell's endings and arrangement. Our DFT code then relaxed all but the semiconductor's middle in r²SCAN (PAW, 480 eV). A barrier joins r²SCAN's Fermi level to the bulk's HSE06 band edges through the electrostatic potential in that middle, with spin–orbit coupling in the valence edge. It is the named face's, and the interface energy is the mean of that face's and the opposite one's. The interface energy is against the bulk semiconductor and the strained contact, whose strain energy is the learned potential's, at the chemical potentials given, and against the pure element for any added atoms. A relaxation has settled once its forces are under 0.12 eV/Å and the next step promises under 0.03 eV, or once they are under 0.35 eV/Å and two steps have gained under 0.03 eV.", "check_against_measurements": {"summary": "The calculated electron barriers were compared with 84 published values, for cleanly laid metals and a few silicides on 16 semiconductors, and their difference between two semiconductors under one contact was 0.42 eV off (root mean square), or 0.38 eV without two partly finished cases. Diamond, SiC, GaN and ZnO were then set aside, as their barriers had been 0.6 to 1.2 eV off in separate checks of changing the contact, and on the other eleven it was 0.30 eV off, against 0.58 eV for predicting none, with barriers that were 0.16 eV too low on average, and nearly 0.4 eV on ZnS, ZnTe and CdTe. The difference between two contacts on one III–V crystal was worse than predicting none, and so was that between two nitrides or other such compounds on Si or Ge. On Ge, counting a later comparison, six of the seven contacts that were calculated under 0.35 eV measure 0.49 to 0.60. The ordered alloys, InAs, GaSb, AlSb, AlP, BP, BAs, BeTe, CdSe, the polar faces of CdS, compound contacts on any of these but Si and Ge, hole barriers, interface energies and the effect of changing the face are unchecked.", "properties": {"electron barrier": {"bar": "missed, with an error in a change of 0.42 eV, against a bar of 0.40 and 1.50 for predicting no change, once two partly finished cases are counted", "least_change_taken_as_resolved": "0.45 eV"}}, "failed": {"a barrier's change between two contacts on one III–V crystal": "an error in a change of 0.22 eV, against a bar of 0.40 and 0.17 for predicting no change", "a barrier's change between two nitrides or other such compounds on Si or Ge": "an error in a change of 0.36 eV, against a bar of 0.40 and 0.26 for predicting no change"}}, "notes": ["on this polar face the barrier is rough, as the potential's slope in the semiconductor's middle is followed in a straight line to the face", "every interface is clean and at 0 K; the search lets the outer 3 to 4 Å of each crystal mix, which for a reactive metal can take up most or all of the contact, as that may be only 11 Å thick", "the search is short and can miss the lowest arrangement, and the barriers have no image lowering or band bending", "the k-mesh is shifted to leave out the zone's centre, so states at a band's very edge aren't sampled; a negative barrier means that the Fermi level lies in the band, and its size is rough", "VASP supplied the band edges' small steps from the k-mesh to the true extrema, and the spin–orbit shift", "the search could add or remove outer atoms, so the element that meets the contact needn't be the one that usually ends this face"], "caution": "Some of these results are doubtful; see the notes after them.", "electron_barrier_eV": 0.04, "hole_barrier_eV": 1.38, "hse06_band_gap_eV": 1.41, "interface_energy_J_per_m2": 0.56, "values_are": "means over the cells", "cells_without_a_result": 0, "barrier_standard_error_eV": 0.12, "barrier_standard_error_is": "from these cells' scatter", "chemical_potentials_against_the_elements_eV": {"Cd": -0.76, "Se": -0.76, "Au": 0.0}, "cells": [{"contact_face": "(111)", "contact_strains_percent": [-0.6, -0.6], "area_angstrom2": 65.4, "formula": "Au49Cd33Se32", "electron_barrier_eV": -0.08, "hole_barrier_eV": 1.5, "interface_energy_J_per_m2": 0.61, "rough_electron_barrier_at_the_opposite_face_eV": 0.58, "k_mesh": [4, 4, 1], "largest_force_eV_per_angstrom": 0.04, "relaxation_settled": true, "thickest_mixed_layer_angstrom": 0.0, "contact_atoms": 49, "contact_atoms_over_3.6_angstrom_from_the_semiconductors": 33, "structure_from_the_learned_potential": {"lattice_angstrom": [[8.692, 0.0, 0.0], [4.346, 7.528, 0.0], [-2.292, -2.551, 42.696]], "species": ["Au", "Au", "Au", "Au", "Au", "Au", "Au", "Au", "Au", "Au", "Au", "Au", "Au", "Au", "Au", "Au", "Au", "Au", "Cd", "Cd", "Cd", "Cd", "Se", "Se", "Se", "Se", "Cd", "Cd", "Cd", "Cd", "Se", "Se", "Se", "Se", "Cd", "Cd", "Cd", "Cd", "Se", "Se", "Se", "Se", "Cd", "Cd", "Cd", "Cd", "Se", "Se", "Se", "Se", "Cd", "Cd", "Cd", "Cd", "Se", "Se", "Se", "Se", "Cd", "Cd", "Cd", "Cd", "Se", "Se", "Se", "Se", "Cd", "Cd", "Cd", "Cd", "Se", "Se", "Se", "Se", "Cd", "Cd", "Cd", "Cd", "Se", "Se", "Se", "Se", "Au", "Au", "Au", "Au", "Cd", "Au", "Au", "Au", "Au", "Au", "Au", "Au", "Au", "Au", "Au", "Au", "Au", "Au", "Au", "Au", "Au", "Au", "Au", "Au", "Au", "Au", "Au", "Au", "Au", "Au", "Au", "Au"], "cartesian_positions_angstrom": [[1.474, 1.591, -17.928], [8.723, 4.091, -17.932], [7.278, 1.59, -17.924], [5.83, 4.096, -17.922], [2.921, 4.095, -17.917], [4.377, 6.612, -17.915], [4.374, 1.584, -17.908], [10.168, 6.605, -17.906], [7.273, 6.606, -17.912], [4.379, 4.94, -15.484], [2.934, 2.429, -15.446], [5.826, 2.43, -15.454], [7.275, 4.936, -15.452], [10.175, 4.938, -15.439], [5.83, 7.443, -15.435], [11.621, 7.444, -15.429], [8.728, 2.425, -15.424], [8.726, 7.443, -15.39], [2.169, 1.239, -12.96], [8.697, 5.045, -12.962], [6.501, 1.226, -12.957], [4.343, 5.016, -12.691], [6.55, 3.74, -11.977], [8.68, 7.529, -11.967], [10.832, 3.742, -11.965], [8.685, 0.025, -11.951], [6.527, 3.76, -9.302], [8.692, 7.526, -9.298], [10.858, 3.76, -9.289], [8.691, 0.006, -9.274], [6.513, 1.256, -8.416], [8.689, 5.02, -8.417], [2.175, 1.254, -8.415], [4.346, 5.014, -8.427], [6.519, 1.255, -5.757], [8.692, 5.018, -5.757], [2.173, 1.255, -5.757], [4.346, 5.018, -5.757], [0.0, 0.0, -4.877], [2.173, 3.764, -4.877], [4.346, 0.0, -4.877], [6.519, 3.764, -4.877], [0.0, 0.0, -2.212], [2.173, 3.764, -2.212], [4.346, 0.0, -2.212], [6.519, 3.764, -2.212], [6.519, 1.255, -1.332], [8.692, 5.018, -1.332], [2.173, 1.255, -1.332], [4.346, 5.018, -1.332], [6.519, 1.255, 1.332], [8.692, 5.018, 1.332], [2.173, 1.255, 1.332], [4.346, 5.018, 1.332], [0.0, 0.0, 2.212], [2.173, 3.764, 2.212], [4.346, 0.0, 2.212], [6.519, 3.764, 2.212], [0.0, 0.0, 4.877], [2.173, 3.764, 4.877], [4.346, 0.0, 4.877], [6.519, 3.764, 4.877], [6.519, 1.255, 5.757], [8.692, 5.018, 5.757], [2.173, 1.255, 5.757], [4.346, 5.018, 5.757], [6.533, 1.264, 8.397], [8.696, 4.976, 8.408], [2.152, 1.294, 8.415], [4.33, 4.994, 8.411], [8.691, 7.522, 9.197], [13.029, 7.518, 9.268], [6.511, 3.75, 9.324], [10.858, 3.775, 9.392], [8.662, 7.429, 11.797], [4.341, 7.445, 11.904], [6.504, 3.729, 11.979], [10.84, 3.78, 12.094], [2.174, 1.21, 12.72], [4.367, 4.994, 12.882], [8.629, 5.019, 12.884], [6.484, 1.19, 12.925], [7.867, 0.708, 15.169], [2.112, 0.753, 15.173], [4.97, 5.656, 15.218], [7.989, 5.639, 15.23], [4.977, 0.698, 15.212], [9.319, 1.589, 17.401], [10.77, 4.057, 17.483], [6.442, 6.541, 17.423], [4.97, 4.022, 17.449], [12.198, 6.538, 17.451], [7.888, 4.013, 17.471], [3.522, 1.607, 17.452], [6.43, 1.592, 17.465], [9.365, 6.522, 17.51], [7.883, 2.375, 19.896], [10.776, 7.39, 19.901], [9.321, 4.886, 19.95], [4.974, 2.379, 19.889], [7.86, 7.392, 19.91], [6.425, 4.896, 19.922], [2.07, 2.365, 19.898], [4.99, 7.391, 19.902], [3.531, 4.897, 19.917], [6.426, 3.214, 22.338], [4.978, 0.71, 22.325], [7.874, 5.725, 22.363], [3.53, 3.214, 22.33], [2.081, 0.708, 22.351], [4.978, 5.723, 22.355], [9.324, 3.212, 22.349], [7.876, 0.708, 22.324], [10.775, 5.725, 22.35]]}, "structure_relaxed_in_r2scan": {"lattice_angstrom": [[8.692, 0.0, 0.0], [4.346, 7.528, 0.0], [-2.378, -2.604, 42.576]], "species": ["Au", "Au", "Au", "Au", "Au", "Au", "Au", "Au", "Au", "Au", "Au", "Au", "Au", "Au", "Au", "Au", "Au", "Au", "Cd", "Cd", "Cd", "Cd", "Se", "Se", "Se", "Se", "Cd", "Cd", "Cd", "Cd", "Se", "Se", "Se", "Se", "Cd", "Cd", "Cd", "Cd", "Se", "Se", "Se", "Se", "Cd", "Cd", "Cd", "Cd", "Se", "Se", "Se", "Se", "Cd", "Cd", "Cd", "Cd", "Se", "Se", "Se", "Se", "Cd", "Cd", "Cd", "Cd", "Se", "Se", "Se", "Se", "Cd", "Cd", "Cd", "Cd", "Se", "Se", "Se", "Se", "Cd", "Cd", "Cd", "Cd", "Se", "Se", "Se", "Se", "Au", "Au", "Au", "Au", "Cd", "Au", "Au", "Au", "Au", "Au", "Au", "Au", "Au", "Au", "Au", "Au", "Au", "Au", "Au", "Au", "Au", "Au", "Au", "Au", "Au", "Au", "Au", "Au", "Au", "Au", "Au", "Au"], "cartesian_positions_angstrom": [[1.476, 1.596, -17.896], [8.726, 4.091, -17.899], [7.288, 1.598, -17.892], [5.842, 4.101, -17.91], [2.916, 4.09, -17.896], [4.387, 6.618, -17.904], [4.375, 1.588, -17.892], [10.176, 6.609, -17.889], [7.278, 6.614, -17.899], [4.357, 4.921, -15.528], [2.915, 2.405, -15.456], [5.802, 2.413, -15.479], [7.255, 4.922, -15.451], [10.14, 4.926, -15.448], [5.808, 7.424, -15.429], [11.599, 7.421, -15.434], [8.699, 2.398, -15.408], [8.707, 7.425, -15.411], [2.146, 1.237, -12.981], [8.691, 5.032, -12.97], [6.529, 1.233, -12.987], [4.347, 5.012, -12.771], [6.548, 3.74, -11.965], [8.687, 7.536, -11.972], [10.837, 3.744, -11.964], [8.689, 0.012, -11.929], [6.534, 3.762, -9.307], [8.698, 7.529, -9.315], [10.861, 3.762, -9.303], [8.697, 0.007, -9.278], [6.516, 1.256, -8.406], [8.695, 5.024, -8.409], [2.183, 1.256, -8.407], [4.35, 5.012, -8.417], [6.519, 1.255, -5.757], [8.692, 5.018, -5.757], [2.173, 1.255, -5.757], [4.346, 5.018, -5.757], [0.0, 0.0, -4.877], [2.173, 3.764, -4.877], [4.346, 0.0, -4.877], [6.519, 3.764, -4.877], [0.0, 0.0, -2.212], [2.173, 3.764, -2.212], [4.346, 0.0, -2.212], [6.519, 3.764, -2.212], [6.519, 1.255, -1.332], [8.692, 5.018, -1.332], [2.173, 1.255, -1.332], [4.346, 5.018, -1.332], [6.519, 1.255, 1.332], [8.692, 5.018, 1.332], [2.173, 1.255, 1.332], [4.346, 5.018, 1.332], [0.0, 0.0, 2.212], [2.173, 3.764, 2.212], [4.346, 0.0, 2.212], [6.519, 3.764, 2.212], [0.0, 0.0, 4.877], [2.173, 3.764, 4.877], [4.346, 0.0, 4.877], [6.519, 3.764, 4.877], [6.519, 1.255, 5.757], [8.692, 5.018, 5.757], [2.173, 1.255, 5.757], [4.346, 5.018, 5.757], [6.526, 1.263, 8.404], [8.693, 4.973, 8.412], [2.141, 1.295, 8.422], [4.32, 4.992, 8.417], [8.683, 7.52, 9.196], [13.025, 7.516, 9.279], [6.507, 3.752, 9.318], [10.855, 3.774, 9.389], [8.675, 7.448, 11.808], [4.329, 7.449, 11.932], [6.501, 3.723, 11.983], [10.836, 3.784, 12.101], [2.17, 1.214, 12.722], [4.364, 4.988, 12.892], [8.625, 5.025, 12.881], [6.478, 1.194, 12.916], [7.916, 0.707, 15.209], [2.136, 0.774, 15.209], [4.975, 5.674, 15.243], [8.027, 5.645, 15.258], [5.0, 0.716, 15.234], [9.352, 1.607, 17.46], [10.809, 4.075, 17.515], [6.465, 6.557, 17.464], [5.007, 4.037, 17.493], [12.228, 6.561, 17.497], [7.918, 4.039, 17.529], [3.556, 1.618, 17.481], [6.465, 1.603, 17.478], [9.387, 6.546, 17.531], [7.882, 2.383, 19.9], [10.774, 7.395, 19.904], [9.325, 4.889, 19.941], [4.984, 2.381, 19.892], [7.857, 7.391, 19.9], [6.426, 4.9, 19.926], [2.078, 2.365, 19.891], [4.988, 7.394, 19.898], [3.536, 4.903, 19.918], [6.397, 3.196, 22.293], [4.946, 0.694, 22.264], [7.845, 5.708, 22.318], [3.496, 3.196, 22.271], [2.047, 0.692, 22.304], [4.945, 5.708, 22.312], [9.294, 3.197, 22.3], [7.848, 0.692, 22.269], [10.738, 5.708, 22.303]]}}, {"contact_face": "(111)", "contact_strains_percent": [-2.4, -2.4], "area_angstrom2": 49.1, "formula": "Au40Cd24Se21", "electron_barrier_eV": 0.16, "hole_barrier_eV": 1.25, "interface_energy_J_per_m2": 0.51, "rough_electron_barrier_at_the_opposite_face_eV": 0.6, "k_mesh": [4, 4, 1], "largest_force_eV_per_angstrom": 0.076, "relaxation_settled": true, "thickest_mixed_layer_angstrom": 0.0, "contact_atoms": 40, "contact_atoms_over_3.6_angstrom_from_the_semiconductors": 28, "structure_from_the_learned_potential": {"lattice_angstrom": [[6.519, 3.764, 0.0], [-6.519, 3.764, 0.0], [-2.812, 0.417, 41.25]], "species": ["Au", "Au", "Au", "Au", "Au", "Au", "Au", "Au", "Au", "Au", "Au", "Au", "Au", "Au", "Cd", "Cd", "Cd", "Se", "Se", "Se", "Cd", "Cd", "Cd", "Se", "Se", "Se", "Cd", "Cd", "Cd", "Se", "Se", "Se", "Cd", "Cd", "Cd", "Se", "Se", "Se", "Cd", "Cd", "Cd", "Se", "Se", "Se", "Cd", "Cd", "Cd", "Se", "Se", "Se", "Cd", "Cd", "Cd", "Se", "Se", "Se", "Cd", "Cd", "Cd", "Au", "Au", "Au", "Au", "Au", "Au", "Au", "Au", "Au", "Au", "Au", "Au", "Au", "Au", "Au", "Au", "Au", "Au", "Au", "Au", "Au", "Au", "Au", "Au", "Au", "Au"], "cartesian_positions_angstrom": [[-2.151, 1.358, -18.033], [0.642, 0.814, -18.015], [-3.076, 4.049, -18.011], [2.5, 2.972, -18.007], [-1.225, 6.198, -18.009], [1.577, 5.663, -18.005], [-0.287, 3.502, -18.008], [0.007, 5.106, -15.501], [5.586, 4.024, -15.473], [2.799, 4.584, -15.465], [-4.651, 3.494, -15.451], [-1.84, 2.952, -15.454], [0.943, 2.423, -15.438], [-2.782, 5.642, -15.435], [-2.17, 1.272, -12.992], [2.173, 1.274, -12.986], [-0.008, 5.021, -12.695], [-0.001, 0.046, -11.97], [2.204, 3.761, -11.964], [-2.212, 3.756, -11.958], [0.0, 0.015, -9.3], [2.182, 3.766, -9.294], [-2.181, 3.765, -9.287], [2.17, 1.261, -8.41], [-2.173, 1.259, -8.41], [-0.0, 5.026, -8.428], [2.173, 1.255, -5.757], [-2.173, 1.255, -5.757], [0.0, 5.018, -5.757], [-2.173, 3.764, -4.877], [0.0, 0.0, -4.877], [2.173, 3.764, -4.877], [-2.173, 3.764, -2.212], [0.0, 0.0, -2.212], [2.173, 3.764, -2.212], [2.173, 1.255, -1.332], [-2.173, 1.255, -1.332], [0.0, 5.018, -1.332], [2.173, 1.255, 1.332], [-2.173, 1.255, 1.332], [0.0, 5.018, 1.332], [-2.173, 3.764, 2.212], [0.0, 0.0, 2.212], [2.173, 3.764, 2.212], [-2.173, 3.764, 4.877], [0.0, 0.0, 4.877], [2.173, 3.764, 4.877], [2.173, 1.255, 5.757], [-2.173, 1.255, 5.757], [0.0, 5.018, 5.757], [2.181, 1.25, 8.397], [-2.17, 1.253, 8.44], [0.002, 5.01, 8.392], [-6.501, 3.749, 9.288], [2.161, 3.752, 9.296], [-2.168, 3.778, 9.305], [0.335, 7.291, 11.899], [1.794, 3.572, 11.907], [-2.147, 4.198, 11.919], [-0.67, 2.077, 13.216], [-3.63, 2.138, 13.221], [4.303, 3.289, 13.224], [-4.362, 5.007, 13.362], [0.013, 5.021, 13.401], [-2.162, 1.245, 15.637], [-3.084, 3.925, 15.692], [2.497, 2.872, 15.696], [0.616, 0.703, 15.708], [-0.296, 3.395, 15.758], [1.563, 5.551, 15.762], [-1.235, 6.081, 15.763], [-1.858, 2.852, 18.22], [0.013, 5.007, 18.257], [-2.78, 5.541, 18.254], [0.947, 2.322, 18.257], [-4.645, 3.396, 18.254], [5.603, 3.943, 18.225], [2.816, 4.463, 18.218], [-1.541, 4.466, 20.741], [0.318, 6.62, 20.738], [4.048, 3.393, 20.728], [1.254, 3.93, 20.737], [-4.333, 5.006, 20.74], [-0.612, 1.779, 20.739], [-3.401, 2.315, 20.724]]}, "structure_relaxed_in_r2scan": {"lattice_angstrom": [[6.519, 3.764, 0.0], [-6.519, 3.764, 0.0], [-2.777, 0.493, 41.161]], "species": ["Au", "Au", "Au", "Au", "Au", "Au", "Au", "Au", "Au", "Au", "Au", "Au", "Au", "Au", "Cd", "Cd", "Cd", "Se", "Se", "Se", "Cd", "Cd", "Cd", "Se", "Se", "Se", "Cd", "Cd", "Cd", "Se", "Se", "Se", "Cd", "Cd", "Cd", "Se", "Se", "Se", "Cd", "Cd", "Cd", "Se", "Se", "Se", "Cd", "Cd", "Cd", "Se", "Se", "Se", "Cd", "Cd", "Cd", "Se", "Se", "Se", "Cd", "Cd", "Cd", "Au", "Au", "Au", "Au", "Au", "Au", "Au", "Au", "Au", "Au", "Au", "Au", "Au", "Au", "Au", "Au", "Au", "Au", "Au", "Au", "Au", "Au", "Au", "Au", "Au", "Au"], "cartesian_positions_angstrom": [[-2.18, 1.353, -18.015], [0.609, 0.807, -17.995], [-3.111, 4.041, -18.004], [2.472, 2.968, -18.003], [-1.258, 6.189, -17.994], [1.551, 5.655, -18.007], [-0.322, 3.489, -17.997], [0.035, 5.113, -15.538], [5.61, 4.037, -15.467], [2.822, 4.594, -15.474], [-4.627, 3.499, -15.445], [-1.82, 2.961, -15.435], [0.967, 2.424, -15.436], [-2.761, 5.64, -15.448], [-2.168, 1.272, -13.023], [2.193, 1.304, -13.018], [0.001, 5.036, -12.768], [0.014, 0.055, -11.978], [2.208, 3.776, -11.951], [-2.2, 3.762, -11.962], [0.002, 0.012, -9.315], [2.182, 3.763, -9.295], [-2.176, 3.762, -9.301], [2.174, 1.257, -8.41], [-2.168, 1.258, -8.409], [0.001, 5.027, -8.424], [2.173, 1.255, -5.757], [-2.173, 1.255, -5.757], [0.0, 5.018, -5.757], [-2.173, 3.764, -4.877], [0.0, 0.0, -4.877], [2.173, 3.764, -4.877], [-2.173, 3.764, -2.212], [0.0, 0.0, -2.212], [2.173, 3.764, -2.212], [2.173, 1.255, -1.332], [-2.173, 1.255, -1.332], [0.0, 5.018, -1.332], [2.173, 1.255, 1.332], [-2.173, 1.255, 1.332], [0.0, 5.018, 1.332], [-2.173, 3.764, 2.212], [0.0, 0.0, 2.212], [2.173, 3.764, 2.212], [-2.173, 3.764, 4.877], [0.0, 0.0, 4.877], [2.173, 3.764, 4.877], [2.173, 1.255, 5.757], [-2.173, 1.255, 5.757], [0.0, 5.018, 5.757], [2.189, 1.243, 8.405], [-2.173, 1.269, 8.458], [-0.021, 5.009, 8.4], [-6.5, 3.748, 9.288], [2.15, 3.752, 9.274], [-2.174, 3.782, 9.352], [0.376, 7.294, 11.905], [1.784, 3.568, 11.889], [-2.162, 4.241, 12.002], [-0.731, 2.044, 13.244], [-3.602, 2.106, 13.228], [4.302, 3.181, 13.195], [-4.436, 5.068, 13.41], [0.074, 5.044, 13.42], [-2.162, 1.226, 15.637], [-3.094, 3.906, 15.697], [2.514, 2.84, 15.766], [0.608, 0.691, 15.744], [-0.286, 3.377, 15.776], [1.569, 5.528, 15.777], [-1.229, 6.052, 15.761], [-1.862, 2.861, 18.214], [0.017, 5.014, 18.233], [-2.781, 5.543, 18.239], [0.938, 2.321, 18.255], [-4.646, 3.407, 18.248], [5.591, 3.95, 18.215], [2.82, 4.477, 18.208], [-1.536, 4.484, 20.689], [0.329, 6.625, 20.677], [4.056, 3.405, 20.68], [1.26, 3.944, 20.685], [-4.323, 5.023, 20.702], [-0.608, 1.792, 20.699], [-3.393, 2.322, 20.679]]}}], "notes_on_the_results": {"notes": ["the chemical potentials given are in the middle of the range that the two crystals allow; the search could add or remove atoms at those, as if from a reservoir, and the interface energy includes what that gained; had the two crystals been their only source, with pure elements left over, the same cells would give about 0.8 J/m², or less if those elements reacted in turn", "at electron barriers under 0.16 eV the Fermi level is inside r²SCAN's own conduction band, whose electrons may hold the barrier up", "the calculated gap is 0.2 to 0.4 eV narrower than the measured one"]}, "run_times": ["structure search with the learned potential PET-MAD, 2 runs (85 to 114 atoms): 544 to 577 s each on 16 vCPUs (AMD EPYC).", "r²SCAN relaxation in our DFT code, 2 runs (85 to 114 atoms): 76 to 206 s each on 16 vCPUs (AMD EPYC).", "r²SCAN single point in our DFT code (114 atoms): 686 s on 16 vCPUs (AMD EPYC).", "r²SCAN single point in our DFT code (85 atoms): 347 s on 16 vCPUs (Intel Xeon)."]}